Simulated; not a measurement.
{"material": "amorphous Si₄₉B₃₇Al₁₄ oxynitride with 48% N", "nominal_atomic_percent": {"Al": 5.82, "B": 15.37, "N": 28.06, "O": 30.4, "Si": 20.36}, "how_its_cells_were_made": "The learned potential PET-MAD-S 1.6 cooled 6 melts of about 101 atoms (starting temperature 3800 to 4200 K) at 110 K/ps, with its pressure corrected to DFT's, to 45% of their starting temperature, and then to 300 K in a few ps. VASP, in r²SCAN+rVV10 without spin, then relaxed each glass's atoms and volume at 0 K. Springs kept the hot anions from pairing. So fast a quench leaves more disorder than a real glass has, and the composition may really crystallise or unmix.", "caution": "Some of these results are doubtful; see the notes after them.", "cell": "Number 6 of 6. One cell's values scatter about the glass's.", "atoms_in_the_cell": {"Al": 6, "B": 15, "N": 29, "O": 30, "Si": 21}, "structure": {"method": "A learned potential's quench, last relaxed in r²SCAN+rVV10 by our DFT code.", "cubic_cell_side_angstrom": 10.518, "positions_angstrom": {"Al": [[6.23, 9.06, 6.21], [4.87, 3.29, 0.55], [2.43, 2.46, 4.57], [2.96, 1.65, 1.86], [6.27, 6.22, 1.01], [0.41, 7.0, 0.48]], "B": [[0.58, 1.46, 6.43], [4.46, 3.9, 7.87], [6.7, 1.84, 9.56], [3.92, 9.32, 1.15], [1.86, 3.15, 10.19], [7.74, 7.18, 3.34], [7.69, 3.62, 0.42], [2.79, 5.75, 7.75], [4.81, 1.02, 5.42], [5.16, 0.81, 2.01], [3.31, 7.87, 3.28], [6.54, 4.97, 9.16], [9.28, 9.21, 3.78], [3.56, 5.12, 3.82], [8.7, 0.53, 6.24]], "N": [[6.17, 7.61, 7.4], [6.99, 3.0, 3.79], [10.18, 8.66, 4.78], [9.99, 1.75, 1.39], [3.8, 8.68, 10.34], [2.43, 4.32, 4.18], [4.35, 2.51, 7.56], [3.93, 8.21, 2.06], [0.15, 8.78, 7.64], [1.57, 1.61, 3.14], [3.76, 6.58, 3.85], [8.78, 6.94, 6.59], [3.07, 4.38, 7.88], [4.3, 1.99, 4.66], [1.76, 2.14, 6.32], [10.06, 0.71, 6.47], [10.13, 8.45, 10.36], [8.56, 6.07, 3.83], [5.3, 0.18, 6.34], [0.79, 3.95, 0.05], [8.11, 10.1, 0.69], [8.08, 8.54, 3.23], [8.68, 4.15, 1.29], [9.27, 0.0, 3.24], [6.47, 4.47, 0.11], [7.85, 2.3, 10.3], [5.58, 4.82, 8.1], [4.88, 2.27, 2.12], [4.01, 0.18, 1.46]], "O": [[4.73, 4.47, 3.46], [9.66, 2.44, 4.16], [8.18, 9.64, 6.31], [5.7, 8.31, 4.73], [2.87, 8.79, 7.7], [1.69, 6.45, 8.22], [5.78, 5.8, 5.47], [2.05, 6.66, 0.66], [6.44, 6.67, 2.87], [8.11, 8.46, 8.83], [2.37, 8.74, 3.8], [6.3, 0.2, 2.56], [5.44, 2.17, 9.9], [6.73, 1.04, 8.43], [7.61, 5.8, 8.89], [8.34, 4.14, 5.85], [1.65, 10.06, 9.54], [4.14, 0.22, 8.77], [1.87, 2.33, 9.05], [1.04, 6.62, 3.47], [3.02, 2.98, 0.52], [3.75, 6.47, 7.09], [4.6, 6.04, 0.55], [9.7, 6.53, 1.52], [7.84, 1.47, 5.84], [1.6, 7.36, 5.88], [7.35, 7.5, 0.57], [0.03, 4.41, 2.78], [9.75, 0.44, 9.38], [0.05, 5.16, 5.35]], "Si": [[8.98, 1.02, 0.18], [5.17, 1.05, 7.87], [0.13, 9.6, 9.19], [3.13, 9.57, 9.09], [10.35, 1.39, 3.07], [5.39, 6.81, 4.24], [1.14, 7.91, 4.46], [1.58, 7.87, 7.39], [5.4, 2.96, 3.61], [2.61, 2.73, 7.69], [10.26, 3.43, 1.14], [8.99, 5.58, 5.48], [3.53, 7.23, 0.7], [9.52, 8.52, 6.38], [8.18, 2.78, 4.87], [0.96, 5.1, 4.02], [9.18, 5.33, 2.41], [8.4, 8.56, 10.45], [5.34, 6.2, 7.0], [7.77, 10.05, 2.37], [7.68, 7.15, 7.96]]}}, "density": {"method": "The volume that VASP's r²SCAN+rVV10 gave after the learned potential's quench.", "known_error": "It was 4% from the measured density (root mean square) in 45 oxide glasses and dense films.", "g_per_cm3": 2.57}, "thermal_conductivity": {"method": "Calculated by the harmonic theory of Allen and Feldman, in r²SCAN+rVV10 without spin, by our plane-wave PAW DFT code. That relaxed the cell's atoms again at its volume, to 0.003 eV/Å, and found its force constants by perturbation theory, at 500 eV and Γ. They were interpolated to 4×4×4 wavevectors, with the long-ranged forces of the Born charges. A mode's diffusivity sums its couplings to the others by the heat flux, and we gave that sum's delta function a Gaussian's standard deviation of 1.8 meV, which is four spacings of the lower half of the modes. The modes have Bose–Einstein statistics, and the structure is frozen at every temperature. Anharmonicity, the long free paths of sound waves, any electrons' heat and a film's interfaces are left out.", "known_error": "It usually reads low, and it failed its check on films. For about 55 bulk oxide glasses at room temperature, it gave a median 0.8 of the measured value, and 0.65 to 1.1 for eight in ten. About a quarter of those were measured as diffusivities, which we multiplied by our own heat capacities. For 19 oxide and nitride films the median was 0.8 too, but that range was 0.5 to 1.6, and it predicted the changes between one laboratory's films no better than assuming none. In–Zn and In–Ga–Zn oxides read 0.45 to 0.75, and no oxide of Hf or Zr could be checked. Other temperatures are nearly unchecked, and the cold values can be much lower still, as Si₃N₄'s was at 100 K.", "at_300_k_w_per_m_k": 1.05, "along_x_y_and_z_at_300_k_w_per_m_k": [1.14, 1.11, 0.906], "by_temperature_w_per_m_k": {"100 K": 0.442, "150 K": 0.667, "200 K": 0.834, "250 K": 0.959, "300 K": 1.05, "400 K": 1.19, "500 K": 1.27, "600 K": 1.32}}, "dielectric_response": {"method": "Perturbation theory in r²SCAN+rVV10 by our DFT code, on a shifted 2×2×2 mesh, with the ions' part from the harmonic modes at Γ. One soft mode can dominate that part in a cell.", "known_error": "These weren't themselves checked against measurements. In 356 oxide cells both constants were a median 2% above those of a method in VASP, whose static constant erred by about 25% against measured oxides. That one was 1.6 to 1.8 times too high for five of nine films with much La or Zr, and only 0.4 to 0.6 of the four highest measured constants, those of Nb₂O₅, SrTa₂O₆, LaLuO₃ and a bismuth borate.", "electronic_dielectric_constant": 3.1, "static_dielectric_constant": 6.17, "mean_born_charges_e": {"Al": 2.8, "B": 2.08, "N": -2.12, "O": -1.83, "Si": 3.26}}, "notes_on_the_results": {"caution": ["In this cell, as last relaxed in r²SCAN+rVV10 by our DFT code, boron has only two neighbours within 2 Å at 2 of 15 sites. The learned potential's fast quench often leaves such atoms, which a real glass needn't have. In r²SCAN+rVV10, cells with them typically have a harmonic mode at 1,800 to 2,100 cm⁻¹, which cells without them lack."]}, "run_times": ["r²SCAN+rVV10 relaxation, perturbation theory with a field and Allen–Feldman sums in our DFT code (101 atoms): 373 s on 16 vCPUs (AMD EPYC)."]}